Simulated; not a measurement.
{"formula": "Eu2Ru2O7", "space_group": "Fd-3m", "property": "Mössbauer parameters", "of": {"nucleus": "99Ru"}, "method": {"name": "r²SCAN", "program": "dft", "known_error": "In our tests its isomer shifts missed 11 measured ones by 0.06 mm/s on average, of a range of 1.9."}, "notes": ["The parameters are for atoms at rest. Velocities are for the γ ray of 89.4 keV. The coupling is eQVzz, for the excited level's tabulated quadrupole moment Q of +231 mb (Stone, IAEA, INDC(NDS)-0833, 2021).", "The hyperfine field rests on the calculated magnetic order, leaves out its orbital and dipolar parts, which can be as large, and isn't given as a value. In our tests on two oxides, with parallel spins, it was 0.9 and 2.9 times the measured one.", "The isomer shift is against Ru metal, from the density at the nucleus by a straight line that is fitted to the measured shifts of 11 sites. Four of those are complex ions, which we calculated in salts of our own choice. We haven't compared this nucleus's calculated couplings with measured ones.", "Spin–orbit coupling is left out, which can move the gradients at and beside Eu. In our tests it moved some heavy elements' by next to nothing, and Bi's in Bi₂Se₃ by over half.", "The gradients are those of the magnetic state, whose order, uneven filling of the orbitals or slight distortion can give a site a gradient or an asymmetry that the structure's symmetry forbids.", "The gradient at Ru depends on how its open d shell is filled, which spin–orbit coupling, left out here, can change. In our tests on four salts of Fe with nearly degenerate d orbitals, the splittings were mostly 1.6 to 3 times too large.", "A range runs over a site's atoms, which the magnetic state makes differ.", "The remaining notes are on the crystal's structure and ground state.", "r²SCAN can make the volume of a compound of divalent Eu 5% too small. It also binds trivalent Eu too weakly, by about 0.6 eV for each Eu atom beyond its usual error, in our test against measurement.", "r²SCAN can give a metal moments that are too large, or that the real one lacks, and can choose the wrong order."], "caution": "The crystal's structure or ground state is in some doubt; see the notes after the results.", "structure": {"origin_choice": 2, "cell": {"a": 10.291}, "sites": [["Eu", "16c", 0, 0, 0], ["Ru", "16d", 0.5, 0.5, 0.5], ["O", "8a", 0.125, 0.125, 0.125], ["O", "48f", 0.4211, 0.125, 0.125]], "relaxed_in": "r²SCAN", "starting_structure": "a calculated one from the Materials Project"}, "values": {"sites": {"Ru": {"isomer_shift_mm_per_s": {"from": -0.25, "to": -0.19}, "quadrupole_coupling_mm_per_s": {"from": -1.11, "to": -0.6}, "Vzz_1e21_V_per_m2": {"from": -14.3, "to": -7.7}, "asymmetry": {"from": 0.26, "to": 0.31}, "Vzz_axis": "along ⟨111⟩", "contact_hyperfine_field_T": null}}}, "ground_state": {"method": "r²SCAN", "program": "dft", "energy_above_hull_meV_per_atom": 0, "magnetic_order": "ferrimagnetic", "kind_of_order_is_decided_in_this_method": false}, "notes_on_the_results": {"notes": ["At Ru the calculation gives a contact hyperfine field of −38.3 to +40.6 T, counted as positive along the crystal's net spin moment.", "By Löwdin's projections, Ru's d orbitals hold 6.14 electrons, and dxy + dx²−y² − (dxz + dyz)/2 − dz² is −0.57, with z along the axis of Vzz. These counts move charge from anions to cations, so they compare only between sites with like neighbours, and to about 0.03 electron. A positive imbalance makes Vzz more positive, but uneven p orbitals, which aren't counted, often outweigh it.", "The remaining notes are on the crystal's structure and ground state.", "Its Eu has a moment of about 6 μB, which marks it as trivalent, or nearly so. The real trivalent ion has no moment in its ground state, since its orbital moment, which is left out here, cancels its spin. r²SCAN also puts its one empty majority-spin 4f level at or just above the Fermi level, which closes any real gap or makes it far too narrow.", "The magnetic order is undecided, since the states that were compared may fill their orbitals differently.", "In its magnetic order, a distortion strains the crystal by up to 0.2% and shifts atoms by up to 0.04 Å, which is averaged out in the structure that is given.", "r²SCAN puts europium's filled 4f states too high, which often closes a gap, and then makes its magnetic order unreliable. In that functional the crystal's electrons nearly fill whole bands, so the real one may well be a semiconductor.", "The ground state leaves out spin–orbit coupling, which is strong on Ru, and can change or remove the moments, and with them the order and any gap."]}, "run_times": {"this_property": ["r²SCAN single point with electric field gradients, 2 runs (22 atoms, spin-polarised): 1.9 min (7×7×7 k-mesh) and 4.0 min (9×9×9 k-mesh) on 16 vCPUs (AMD EPYC).", "r²SCAN single point (22 atoms, 7×7×7 k-mesh, spin-polarised): 2.1 min on 16 vCPUs (AMD EPYC).", "Together these used 2.1 vCPU-hours."]}}